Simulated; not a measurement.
{"formula": "Tl2InVCl6", "space_group": "P-1", "property": "magnetic ordering temperature, exchange couplings and magnons", "method": {"name": "r²SCAN+U+rVV10 (U = 1 eV on V) fit to collinear orders' energies, with a classical Monte Carlo", "program": "The DFT code and UppASD 6.0.2", "known_error": "On oxides and fluorides with a U it was mostly too low, and came within a quarter of the measured ordering temperature for 7 of 9 in our first test but only 1 of 11 in a second, where it gave 0.1 to 2 times the measured one, and it was far too high for a ferromagnetic iodide."}, "notes": ["These values belong to the calculated collinear order, which may well not be the real one, and another order would have others.", "The couplings are from the energies of collinear orders, with the relaxed crystal held. 15 runs were made, in cells of up to 40 atoms. The k-meshes have 12 to 18 points.", "The Curie–Weiss temperature is much rougher than an ordering temperature, and can have the wrong sign where couplings compete.", "With the same couplings, quantum spins S would have mean-field and Curie–Weiss temperatures (S + 1)/S times as large as these classical ones.", "With a U the couplings and magnons may still be too strong. Classical spins order too low, which can hide that in the temperature.", "The values leave out spin–orbit coupling.", "The remaining notes are on the crystal's structure and ground state.", "The crystal's structure is within 0.1 Å of space group R-3.", "In our tests on five chlorides and bromides, the gap in r²SCAN with a U was up to 1.5 eV too narrow.", "r²SCAN+U+rVV10 can choose the wrong magnetic order, or give one to a crystal that really has none.", "With a U, an order of the d orbitals can distort a crystal far more than it really does."], "caution": "Some of these results are doubtful; see the notes after them.", "structure": {"cell": {"a": 6.877, "b": 6.949, "c": 6.952, "alpha": 68.17, "beta": 68.23, "gamma": 68.52}, "sites": [["Tl", "2i", 0.2476, 0.2514, 0.2484], ["In", "1a", 0, 0, 0], ["V", "1h", 0.5, 0.5, 0.5], ["Cl", "2i", 0.1869, 0.6806, 0.3665], ["Cl", "2i", 0.3129, 0.6313, 0.8131], ["Cl", "2i", 0.3707, 0.1857, 0.6819]], "relaxed_in": "r²SCAN+U+rVV10 (U = 1 eV on V)", "starting_structure": "a calculated one from the Alexandria database"}, "values": {"neel_temperature_K": null}, "ground_state": {"method": "r²SCAN+U+rVV10", "program": "dft", "energy_above_hull_meV_per_atom": 99, "magnetic_order": "antiferromagnetic"}, "notes_on_the_results": {"notes": ["The fit is too poor for any of the figures below to be given as a value. Such a misfit comes from couplings of more than two spins, from orbitals that are filled differently in different orders, or from longer couplings than could be fitted.", "They are fitted to E = −Σ J e·e over pairs of unit vectors, so a positive J favours parallel spins. There are 6 couplings, out to 7.8 Å, which take in those of longer bonds. Of the couplings, 4 are too small to tell from none, and taken as none. The fit misses the energies by 0.10 meV per spin, where those energies span 0.61 meV per spin. The spins are V 2.0 μB, by the orders' net moments.", "The chief couplings in meV, each with the first atom's number of such neighbours and how their spins lie: V–V −0.08 (2 at 6.88 Å, parallel), −0.17 (2 at 7.79 Å, opposed).", "All of one atom's couplings add up to: V +0.18 meV. In such a sum each counts as positive where it favours this order. In the model, parallel spins lie 0.35 meV per spin above this order, with the structure held.", "Cooled in UppASD, the model ends in a spiral or canted state, 0.17 meV per spin below this order. That gain is 64.8% of the cooled state's energy. In that state the V–V pairs at 6.88 Å that are parallel in this order have a mean cosine of −1.00. The gain is under twice what the fit misses its own energies by, so it doesn't show which state is really lower.", "In a classical Monte Carlo (UppASD) the cooled state orders at 0.79 K, against 2.0 K in mean field. That state isn't the collinear order that was calculated. In one direction its order has next to no stiffness, since its layers or chains are hardly coupled or since couplings cancel, and a lone layer or chain of such spins never quite orders. So the Monte Carlo's figure is only an estimate: the temperature at which the order spreads across the finite sample that was simulated, or across one of its layers. Whether and where the real crystal orders would depend on its anisotropy and on quantum fluctuations, which are left out. The Curie–Weiss temperature is −2.0 K for these classical spins.", "The remaining notes are on the crystal's structure and ground state.", "The crystal's relaxation began in space group R-3 with 10 atoms in the primitive cell, and didn't keep that symmetry."]}, "run_times": {"this_property": ["r²SCAN+U+rVV10 single point, 15 runs (spin-polarised): from 7 s (20 atoms, 18 k-points) to 72 s (40 atoms, 12 k-points) on 16 vCPUs, summing to 6.3 min.", "UppASD, classical Heisenberg Monte Carlo temperature scan with the model's ground state (2 spins and 4 couplings per cell, supercells of some thousands of spins): 77 s on 16 vCPUs (Intel Xeon).", "Together these used 2.0 vCPU-hours."]}}